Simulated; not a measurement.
{"formula": "PbMn(SO4)2", "space_group": "P4_32_12", "property": "band gap and magnetic moments under pressure", "method": {"name": "r²SCAN+U (U = 1.7 eV on Mn), from cells of slightly less and more volume with the shape and atoms relaxed, at 0 K", "program": "dft", "known_error": "In our tests of r²SCAN on nine mostly stiff crystals without moments, the gap's dE/d ln V was on average 1.0 eV from the measured one and its dE/dP 7 meV per GPa, though a soft crystal's error per GPa can be many times that, and those tests say nothing of a magnet's slopes."}, "notes": ["The slopes leave out spin–orbit coupling, which can change them.", "The remaining notes are on the crystal's structure and ground state.", "In our tests on oxides of divalent Mn or Ni, the gap in r²SCAN with a U was mostly too narrow, by up to 1.8 eV.", "With spin–orbit coupling a gap in r²SCAN+U is usually too narrow, so it needn't be nearer the real one than the gap without.", "r²SCAN+U can choose the wrong magnetic order, or give one to a crystal that really has none."], "caution": "The crystal's structure or ground state is in some doubt; see the notes after the results.", "structure": {"cell": {"a": 6.774, "c": 13.818}, "sites": [["Pb", "4a", 0.2492, 0.2492, 0], ["Mn", "4a", 0.6659, 0.6659, 0], ["S", "8b", 0.1744, 0.7543, 0.0073], ["O", "8b", 0.0099, 0.3599, 0.4953], ["O", "8b", 0.1107, 0.1597, 0.2644], ["O", "8b", 0.115, 0.7905, 0.5767], ["O", "8b", 0.1212, 0.8295, 0.4049]], "relaxed_in": "r²SCAN+U (U = 1.7 eV on Mn)", "starting_structure": "a measured one from the Crystallography Open Database"}, "values": {"gap_slope_with_pressure_meV_per_GPa": 20.2, "gap_slope_with_log_volume_eV": -1.45, "least_direct_gap_slope_with_log_volume_eV": -1.33, "log_moment_slope_with_log_volume": 0.02, "hydrostatic_bulk_modulus_GPa": 71.7}, "ground_state": {"method": "r²SCAN+U", "program": "dft", "energy_above_hull_meV_per_atom": 0, "band_gap_eV": 4.68, "band_gap_with_spin_orbit_eV": 3.95, "magnetic_order": "antiferromagnetic"}, "notes_on_the_results": {"notes": ["With 2% less and more volume (steps of 0.02 in ln V), and the shape and atoms relaxed, in the same magnetic order, the pressure changes by +1.52 and −1.35 GPa, which is a bulk modulus of 71.7 GPa. Each 1% of volume changes a by 0.34% and c by 0.32%.", "The r²SCAN+U gap changes by +29 meV when squeezed and by −28 meV when stretched, so dE/d ln V is −1.45 eV and dE/dP is 20.2 meV per GPa.", "The least direct gap changes by +27 meV when squeezed and by −26 meV when stretched, so its dE/d ln V is −1.33 eV and its dE/dP is 18.5 meV per GPa.", "The integral of the spin density's size, which is 0.41 μB per atom, changes by −0.04% when squeezed and by +0.04% when stretched, so d ln m/d ln V is 0.02.", "The remaining notes are on the crystal's structure and ground state.", "The ground state's band edges weren't searched for again with spin–orbit coupling, so its gap with that may be too wide."]}, "run_times": {"this_property": ["r²SCAN+U relaxation in a fixed cell, 6 runs (96 atoms, 36 k-points, spin-polarised): from 2.1 min (2 steps) to 4.5 min (7 steps) on 16 vCPUs (AMD EPYC), summing to 20 min.", "r²SCAN+U single point with band energies, 3 runs (96 atoms, 36 k-points, bands at 66 k-points, spin-polarised): 7.0 to 8.8 min each on 16 vCPUs (AMD EPYC), summing to 24 min.", "Together these used 12 vCPU-hours."]}}